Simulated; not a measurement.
{"formula": "LiZnP3O9", "space_group": "P2_12_12_1", "property": "relaxed structure and formation energy", "method": {"name": "r²SCAN", "program": "dft", "known_error": "On oxides and halides in our tests, it missed measured formation enthalpies by 0.07 eV per atom and volumes by 1% on average. Its competing phases and elements may have used any of our builds. Put on one zero, their energies agreed within 0.13 meV per atom in nine of ten, but about one magnetic run in fifty ended in another state."}, "notes": ["A learned potential took the relaxation's first steps, and DFT finished it. No distortion of lower symmetry was looked for, except any that an order of spins or orbitals brings, so the crystal may be unstable against one.", "The hull is built from a list of measured and predicted phases of these elements, in the same method. Most of those were relaxed by a learned potential and then loosely by DFT, which in a few left the potential's cell as it was.", "A label such as P1 counts that element's sites, in the structure's order.", "The formation energy is relative to bcc Li, hcp Zn, black P (measured enthalpies usually start from red P or else from white P, which lies higher) and O₂ molecules.", "Our list of phases has no other structure of this formula, so none was compared.", "The gap in r²SCAN is typically 20 to 30% too narrow, by our tests."], "values": {"formation_energy_eV_per_atom": -2.313, "energy_above_hull_meV_per_atom": 0, "cohesive_energy_eV_per_atom": 5.08, "band_gap_eV": 6.02, "gap_is_direct": true, "least_direct_gap_eV": 6.02, "density_g_per_cm3": 3.34, "volume_Å3_per_atom": 10.98, "magnetic_order": "none", "dimensions_of_bonding": 3, "is_polar": false, "nearest_neighbours_Å": {"P–O": 1.48, "Li–O": 2.02, "Zn–O": 2.06}, "neighbours": {"Li": "6 O at 2.02 to 2.32 Å [LiO₆ octahedron, uneven bonds, angles 83 to 102°]", "Zn": "6 O at 2.06 to 2.12 Å [ZnO₆ octahedron, angles 87 to 99°]", "P1, P2 and P3": "4 O at 1.48 to 1.61 Å", "O1, O6 and O9": "2 P at 1.59 to 1.61 Å (126 to 135° apart)", "O2, O3, O4, O5 and O8": "1 P at 1.49 to 1.50 Å, 1 Li at 2.02 to 2.21 Å and 1 Zn at 2.06 to 2.11 Å", "O7": "1 P at 1.48 Å, 1 Zn at 2.12 Å and 1 Li at 2.32 Å"}, "shortest_distances_of_other_pairs_Å": {"Li–Zn": 2.99}, "lowest_mixture_of_other_formulas": [{"formula": "ZnP2O6", "space_group": "C2/c", "share_of_atoms": 0.643, "formation_energy_eV_per_atom": -2.219, "structure_is_from": "the Materials Project"}, {"formula": "LiPO3", "space_group": "P2/c", "share_of_atoms": 0.357, "formation_energy_eV_per_atom": -2.458}], "energy_above_that_mixture_meV_per_atom": -8}, "measured": ["Measured at an unlisted temperature: a = 8.330 Å, b = 8.520 Å and c = 8.635 Å (Xie et al., Journal of Solid State Chemistry, 2018; COD 1561119). The relaxed volume is 0.4% larger. In the measured cell, the relaxed fractional coordinates put every atom within 0.02 Å of its measured place.", "Measured: volume 10.94 Å³/atom (296 K, diffraction)."], "structure": {"cell": {"a": 8.345, "b": 8.529, "c": 8.642}, "sites": [["Li", "4a", 0.1521, 0.1346, 0.1162], ["Zn", "4a", 0.1291, 0.8567, 0.342], ["P", "4a", 0.0292, 0.3204, 0.8172], ["P", "4a", 0.1849, 0.4789, 0.3113], ["P", "4a", 0.2025, 0.809, 0.9411], ["O", "4a", 0.0403, 0.7724, 0.8475], ["O", "4a", 0.0885, 0.6143, 0.3677], ["O", "4a", 0.1047, 0.8746, 0.5822], ["O", "4a", 0.1182, 0.383, 0.1811], ["O", "4a", 0.1324, 0.1914, 0.8784], ["O", "4a", 0.14, 0.4641, 0.7642], ["O", "4a", 0.1585, 0.8631, 0.0988], ["O", "4a", 0.1886, 0.0923, 0.3446], ["O", "4a", 0.2246, 0.3645, 0.4537]], "relaxed_in": "r²SCAN", "before_relaxation": {"source": "a measured one from the Crystallography Open Database", "space_group": "P2_12_12_1", "cell": {"a": 8.33, "b": 8.52, "c": 8.635}, "sites": [["Li", "4a", 0.1524, 0.1339, 0.1153], ["Zn", "4a", 0.1289, 0.8571, 0.3424], ["P", "4a", 0.0291, 0.3205, 0.8163], ["P", "4a", 0.1857, 0.4792, 0.3112], ["P", "4a", 0.202, 0.8079, 0.941], ["O", "4a", 0.0401, 0.7727, 0.8482], ["O", "4a", 0.0889, 0.6135, 0.3688], ["O", "4a", 0.1041, 0.8749, 0.5828], ["O", "4a", 0.1187, 0.3841, 0.1812], ["O", "4a", 0.1321, 0.1925, 0.8775], ["O", "4a", 0.1401, 0.4632, 0.7635], ["O", "4a", 0.1588, 0.8615, 0.0985], ["O", "4a", 0.1896, 0.0926, 0.3455], ["O", "4a", 0.2249, 0.365, 0.453]]}}, "notes_on_the_results": {"notes": ["Through its 6 O, Li shares edges with 3 Zn, and corners with 6 P. Through its 6 O, Zn shares edges with 3 Li, and corners with 6 P. Through its 4 O, each P shares corners with 2 Li, 2 Zn and 2 P (P–O–P 126 to 135°).", "The relaxed crystal is itself among the listed phases, and the Materials Project or the COD lists a sample in its space group.", "No moments survive from a start with parallel spins.", "The band gap is direct, at Γ. The valence bands are as high at a point near k = (0.04, 0.12, 0.17), to within 0.01 eV. Here k is in the reciprocal axes of the conventional cell."]}, "run_times": {"relaxation_and_ground_state": ["The learned potential PET-MAD, first guess at the structure, which DFT may not use (56 atoms): 19 s on 4 vCPUs (AMD EPYC).", "r²SCAN single point, 2 runs (56 atoms): 21 s (72 k-points) and 23 s (3×3×3 k-mesh, spin-polarised) on 16 vCPUs (AMD EPYC).", "r²SCAN relaxation (56 atoms, 3×3×3 k-mesh, 5 steps): 25 s on 16 vCPUs (AMD EPYC).", "r²SCAN single point with band energies, 2 runs (56 atoms, 3×3×3 k-mesh): 21 s (bands at 19 k-points) and 40 s (bands at 42 k-points) on 16 vCPUs (AMD EPYC).", "Together these used 36 vCPU-minutes."]}}